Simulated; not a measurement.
{"formula": "C12H22N4O2", "space_group": "Fdd2", "property": "Bader charges", "method": {"name": "r²SCAN+rVV10, with Bader's analysis of the density", "program": "our DFT code", "known_error": "In our tests on over 100 crystals, our DFT code's and VASP's mean charges of an element differed by 0.01 e in the median, and by about 0.3 e at most, in perchlorates, where our DFT code's match a calculation with all the electrons."}, "notes": ["Sites are numbered by element in the order of the structure's list, and are given only where an element's atoms differ by 0.05 e or more.", "A Bader charge is not an oxidation state: in a salt it's usually smaller, and in an alloy it also counts how the atoms share the space.", "Our own script averages the atoms' charges, and gives any maximum of the density on a bond between two like atoms of a non-metal or metalloid to those atoms.", "The remaining notes are on the crystal's structure and ground state.", "In a crystal of molecules, the gap in r²SCAN+rVV10 was typically 35 to 45% narrower than by G₀W₀ in our tests."], "structure": {"cell": {"a": 15.702, "b": 28.167, "c": 6.034}, "sites": [["C", "16b", 0.0236, 0.1841, 0], ["C", "16b", 0.0445, 0.4945, 0.0544], ["C", "16b", 0.0461, 0.4943, 0.8114], ["C", "16b", 0.0325, 0.1006, 0.0409], ["C", "16b", 0.0569, 0.1341, 0.6847], ["C", "16b", 0.0589, 0.2296, 0.9023], ["H", "16b", -0.0107, 0.1308, 0.6352], ["H", "16b", 0.0361, 0.4047, 0.509], ["H", "16b", 0.0454, 0.3167, 0.4633], ["H", "16b", 0.0207, 0.2594, 0.9624], ["H", "16b", 0.0305, 0.1853, 0.1805], ["H", "16b", 0.0417, 0.1053, 0.2193], ["H", "16b", 0.0542, 0.2297, 0.7225], ["H", "16b", 0.0664, 0.0686, -0.01], ["H", "16b", 0.0864, 0.1629, 0.5913], ["H", "16b", 0.0872, 0.488, 0.3748], ["H", "16b", 0.0894, 0.1012, 0.6387], ["O", "16b", 0.1015, 0.4875, 0.6689], ["N", "16b", 0.0664, 0.1414, 0.9225], ["N", "16b", 0.102, 0.4876, 0.2086]], "relaxed_in": "r²SCAN+rVV10", "starting_structure": "a measured one from the Crystallography Open Database"}, "values": {"mean_charges_e": {"C": 0.49, "H": 0.07, "O": -1.26, "N": -1.21}, "charges_of_unlike_sites_e": {"C1": 0.37, "C2": 0.61, "C3": 0.97, "C4": 0.33, "C5": 0.31, "C6": 0.36, "H1": 0.02, "H2": 0.01, "H3": 0.01, "H4": 0.04, "H5": 0.02, "H6": 0.01, "H7": 0.06, "H8": 0.02, "H9": 0.03, "H10": 0.51, "H11": 0.01, "N1": -1.08, "N2": -1.34}, "mean_basin_volumes_Å3": {"C": 8.3, "H": 6.5, "O": 16.9, "N": 13.0}}, "ground_state": {"method": "r²SCAN+rVV10", "program": "our DFT code", "energy_above_hull_meV_per_atom": 184, "magnetic_order": "none"}, "notes_on_the_results": {"notes": ["The remaining notes are on the crystal's structure and ground state.", "Its volume ends 7% smaller than in the measured structure from which it began. The calculation leaves out thermal and zero-point expansion."]}, "run_times": {"this_property": ["Our DFT code, r²SCAN+rVV10 single point with Bader charges (80 atoms, 80 k-points): 37 s on 16 vCPUs (AMD EPYC)."]}}